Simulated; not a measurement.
{"formula": "PbPdF5", "space_group": "C2/c", "property": "orbital make-up of the electronic states", "method": {"name": "r²SCAN, with Löwdin's projections of the states", "program": "our DFT code", "known_error": "In our tests on 61 crystals, our DFT code and VASP agreed within 0.05 eV on a centre and 1 point on a share nine times in ten, but another choice of orbitals often changes a share by 10 to 60% of itself, and typically moves a centre by 0.1 eV, or by 0.3 for an early metal's d and 0.7 for a metal's p."}, "notes": ["Our DFT code projects the states on free atoms' orbitals, made orthogonal by Löwdin's method, and our own script averages over energy, so counts and shares are approximate.", "A shell's centre is the mean energy of the middle 80% of its filled states, over all its element's atoms, and its marks are the means around their 10% and 90% points. Its count includes its share of the bonds, so a formally empty shell has one too.", "What a shell has below the lowest energy that is counted, as in the 2s bands of N, O and F, is left out, so its count can be short.", "Energies are from the valence-band top, and states are counted down to −12 eV, or −17 for Pb 6s. A shell may have gaps between its marks, so its centre is a mean and needn't be a level. Weight in a distant band can pull a mark far out, and the centre too.", "The shares of the highest filled and the lowest empty state are means over any states that are degenerate with them. Those within 0.3 eV can differ, since a flatter band nearby can outweigh that state.", "The rest of the states lies in shells that aren't named, such as most elements' outer s, or in no orbital, as between the atoms. Most metals' empty p shells aren't projected on, so their neighbours' counts and shares take in part of that weight.", "These states are calculated without spin–orbit coupling, which would split Pb 6p.", "The remaining notes are on the crystal's structure and ground state.", "r²SCAN can choose the wrong magnetic order, or give one to a crystal that really has none."], "caution": "The crystal's structure or ground state is in some doubt; see the notes after the results.", "values": {"filled_shells": {"Pb 6s": {"electrons_per_atom": 1.9, "centre_eV": -5.19, "lower_mark_eV": -7.5, "upper_mark_eV": -1.3}, "Pb 6p": {"electrons_per_atom": 0.6, "centre_eV": -4.08, "lower_mark_eV": -5.9, "upper_mark_eV": -1.3}, "Pd 4d": {"electrons_per_atom": 7.9, "centre_eV": -2.82, "lower_mark_eV": -6.0, "upper_mark_eV": -0.7}, "F 2p": {"electrons_per_atom": 5.6, "centre_eV": -3.7, "lower_mark_eV": -5.8, "upper_mark_eV": -1.6}}, "shares_within_0.3_eV_of_the_valence_band_top_percent": {"Pd 4d": 54, "F 2p": 39, "Pb 6s": 1, "Pb 6p": 1, "the rest": 5}, "shares_within_0.3_eV_of_the_conduction_band_bottom_percent": {"Pd 4d": 62, "F 2p": 32, "Pb 6p": 1, "the rest": 4}, "shares_of_the_highest_filled_state_percent": {"Pd 4d": 53, "F 2p": 42, "the rest": 4}, "shares_of_the_lowest_empty_state_percent": {"Pd 4d": 67, "F 2p": 27, "Pb 6p": 1, "the rest": 5}}, "structure": {"cell": {"a": 8.591, "b": 5.899, "c": 8.674, "beta": 111.57}, "sites": [["Pb", "4e", 0, 0.483, 0.25], ["Pd", "4a", 0, 0, 0], ["F", "4e", 0, 0.0625, 0.25], ["F", "8f", 0.1, 0.3039, 1.0328], ["F", "8f", 0.21, 0.1501, 0.624]], "relaxed_in": "r²SCAN", "starting_structure": "a calculated one from the Alexandria database"}, "ground_state": {"method": "r²SCAN", "program": "our DFT code", "energy_above_hull_meV_per_atom": 15, "magnetic_order": "antiferromagnetic"}, "notes_on_the_results": {"notes": ["The remaining notes are on the crystal's structure and ground state.", "The crystal's relaxation moved far from the starting structure.", "Without a U, the gap in r²SCAN of a compound with moments on an open d shell can be several times too narrow."]}, "run_times": {"this_property": ["Our DFT code, r²SCAN single point with density of states (14 atoms, 6×6×6 k-mesh, 12×12×12 k-mesh for the density of states, spin-polarised): 2.8 min on 16 vCPUs (Intel Xeon)."]}}